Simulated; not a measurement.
{"formula": "MgGa4Al3", "space_group": "Pmma", "property": "electric field gradients and quadrupole couplings", "method": {"name": "r²SCAN", "program": "dft", "known_error": "In our tests on 74 crystals, 83 quadrupole couplings of various elements lay typically 10% from the measured ones, and within 25% four times in five, though small ones can be far off."}, "notes": ["The gradients are for atoms at rest. Vzz is the tensor's principal value of largest size. A coupling is the size of eQVzz/h, for the isotope's tabulated quadrupole moment Q (Stone, IAEA, INDC(NDS)-0833, 2021). A site's number counts its element's sites in the structure's order."], "caution": "Some of these results are doubtful; see the notes after them.", "structure": {"cell": {"a": 9.437, "b": 5.932, "c": 4.884}, "sites": [["Mg", "2a", 0, 0, 0], ["Ga", "4h", 0, 0.2561, 0.5], ["Ga", "4k", 0.25, 0.2576, 0.1464], ["Al", "2b", 0, 0.5, 0], ["Al", "2e", 0.25, 0, 0.6298], ["Al", "2f", 0.25, 0.5, 0.6562]], "relaxed_in": "r²SCAN", "starting_structure": "a calculated one from the Alexandria database"}, "values": {"sites": {"Mg": {"Vzz_1e21_V_per_m2": 0.38, "asymmetry": 0.19, "isotope": "25Mg", "quadrupole_coupling_size_MHz": 1.82, "highest_NQR_line_MHz": 0.544}, "Ga1": {"Vzz_1e21_V_per_m2": -2.93, "asymmetry": 0.3, "isotope": "69Ga", "quadrupole_coupling_size_MHz": 12.1, "highest_NQR_line_MHz": 6.15}, "Ga2": {"Vzz_1e21_V_per_m2": 1.82, "asymmetry": 0.11, "isotope": "69Ga", "quadrupole_coupling_size_MHz": 7.51, "highest_NQR_line_MHz": 3.76}, "Al1": {"Vzz_1e21_V_per_m2": 0.47, "asymmetry": 0.81, "Vzz_axis": "at 48° to its shortest bond (to Ga)", "isotope": "27Al", "quadrupole_coupling_size_MHz": 1.67, "highest_NQR_line_MHz": 0.457}, "Al2": {"Vzz_1e21_V_per_m2": -0.35, "asymmetry": 0.68, "Vzz_axis": "along a", "isotope": "27Al", "quadrupole_coupling_size_MHz": 1.26, "highest_NQR_line_MHz": 0.351}, "Al3": {"Vzz_1e21_V_per_m2": 0.27, "asymmetry": 0.23, "Vzz_axis": "along b (towards a neighbouring Al)", "isotope": "27Al", "quadrupole_coupling_size_MHz": 0.969, "highest_NQR_line_MHz": 0.288}}}, "ground_state": {"method": "r²SCAN", "program": "dft", "energy_above_hull_meV_per_atom": 115, "magnetic_order": "none"}, "notes_on_the_results": {"notes": ["At Al1, a coarser mesh of k-points changes the gradient by 14%.", "At Al2, a coarser mesh of k-points changes the gradient by 5%.", "At Al3, a coarser mesh of k-points changes the gradient by 7%.", "By Löwdin's projections, Al1's p orbital along the axis of Vzz holds 0.60 electrons, and the two across it 0.68 each on average; Al2's p orbital along the axis of Vzz holds 0.71 electrons, and the two across it 0.64 each on average; Al3's p orbital along the axis of Vzz holds 0.61 electrons, and the two across it 0.61 each on average. These counts move charge from anions to cations, so they compare only between sites with like neighbours, and to about 0.03 electron. In our tests an imbalance of under 0.2 electron followed the gradient poorly.", "At Mg, Ga1 and Ga2, a coarser mesh of k-points may change the gradient by up to a quarter, or by 0.04 × 10²¹ V/m² where it is small.", "Where the asymmetry is near 1, Vzz's sign and axis say little."]}, "run_times": {"this_property": ["r²SCAN single point with electric field gradients, 2 runs (16 atoms): 10 s (320 k-points) and 14 s (700 k-points) on 16 vCPUs (AMD EPYC).", "r²SCAN single point (16 atoms, 336 k-points): 13 s on 16 vCPUs (AMD EPYC).", "Together these used 9.9 vCPU-minutes."]}}